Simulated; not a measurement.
{"kind": "a ferroelectric domain wall's energy and its barrier to moving", "material": "ZnS", "phase": "wurtzite (P6₃mc), whose non-polar parent has flat hexagonal layers. That phase is assumed, and needn't be the stable one, nor switch in practice", "condition": "a bulk crystal strained across its polar axis, by −2% in both directions, with c relaxed, as in a film", "wall": "180° wall on (10-10), the zigzag inversion boundary IDB*", "method": "Plane-wave PAW DFT at 0 K, with no applied field and no zero-point energy, in our DFT code, whose builds are named with the runs below. The main method is r²SCAN+rVV10, on whose forces the structures were relaxed. The periodic cell has 36 sites and two walls, and is 29 Å long. Its first two vectors are the single domain's, and its third was free, under that domain's own stress, so that the energies are enthalpies. The two domains were joined at a plane and relaxed, from 3 starts. The learned potential PET-MAD then relaxed 15 shaken or shifted copies of one wall, and found no other low form that passed our tests. The step is a climbing elastic band of 7 images, on which one wall moves by 3.22 Å to its next like place, everywhere at once. PET-MAD relaxed 4 starting paths, and DFT 1 of them, with steps that the potential proposed. All that was done again in r²SCAN and PBEsol, each from its own relaxed crystal. The values in LDA and HSE06 are single points on the main method's structures, stretched to each one's own lattice, which tend to agree better than separate relaxations would. Our DFT code's energies are on a 3×5×1 k-mesh through Γ, where the relaxations had it shifted, at a cutoff of 360 eV (300 in HSE06). Its search for lower electronic states was on for each of those points, which were closed shells, without spin. A real wall moves far more easily, by small nuclei and with the help of heat.", "numerical_checks": "In a few early wurtzites and PbTiO₃, VASP's wall energies and barriers on the same structures lay within 3% of these. In 19 walls a search three times as wide changed no energy by over 0.1%, and lowered no barrier by over 3.4 mJ/m² (7%). In short cells of 17 wurtzites and PbTiO₃ the RPA's wall energies lay 3 to 14% over r²SCAN's, and its barriers within 9%. In AgI, CuI and CuBr its energies were 25 to 290% higher, and its barriers up to 41%. In nine fluorites its energies lay within 3%, but for the Pbca wall's, which were about 10 mJ/m² (35 to 71%) lower, and its barriers were up to 54% higher. In longer cells GaN's values moved by under 1%, and the energy and barrier of PbTiO₃'s 90° wall by 1.5 and 11%.", "series": ["The 180° wall on (10-10), the zigzag inversion boundary IDB*, in bulk ZnS that is strained across its polar axis, changing the biaxial strain"], "lab_check": "No measured barrier or binding energy was found, nor any directly measured wall energy, so those are unchecked. The main method met five of six marks on walls' structure and gap, which were set beforehand. At GaN's (10-10) wall one domain's Ga layers lie 7.5 pm along c from the other's N layers, against a measured 8 ± 1 (7% less), and the wall expands by 4.7 pm, against 0 ± 4, which is the miss (1.7% of the planes' spacing; Labat et al., doi:10.1021/acsnano.5b03857). That plane is lower than (11-20), as is seen. The gap there is unchanged within 0.4%, where luminescence suggests a fall of 0.55% (arXiv:1607.04036). That met its mark only barely, so small changes of a gap shouldn't be trusted. In GaN with 31% Sc, the steps between facing columns are 2% larger for the metals, and 15% smaller for N, than those imaged in a film that its authors modelled at that share (arXiv:2312.08645).", "wall_energy_mJ_per_m2": {"r²SCAN+rVV10": 199.2, "r²SCAN": 180.7, "PBEsol": 181.1, "LDA": 207.4, "HSE06": 161.1}, "barrier_to_one_step_mJ_per_m2": {"r²SCAN+rVV10": 294.3, "r²SCAN": 284.4, "PBEsol": 299.8, "LDA": 326.7, "HSE06": 274.3}, "agreement": "The methods agree on the sign of the wall's energy, and span 22% of the largest value. The methods agree on the sign of the barrier, and span 16% of the largest value.", "frame": "The wall lies in the xy plane, with the domain A above it and B below, and a step moves it upwards, so that B grows. From the non-polar parent, A's cations are shifted against its anions towards +x, and B's towards −x, and at a 90° wall both towards +z as well. A row is a line of atoms along x.", "in_r²SCAN+rVV10": {"single_domain": {"lattice_Å": {"a": 3.715, "c": 6.304}, "tensile_stress_GPa": {"a": -3.4, "c": 0.0}, "change_of_polarisation_as_the_wall_passes_by_Berry_phases_µC_per_cm2": 136.1}, "expansion_across_the_wall_pm": 7, "offset_of_A's_cation_lattice_from_B's_along_x_and_y_pm": [114, 0], "rows_across_the_wall": {"columns": "element, height above the wall (Å), shift along x (Å) from the middle of its three anions in the basal plane and the two along c", "rows": ["Zn -5.4 -0.833", "Zn -4.3 -0.843", "Zn -2.1 -0.827", "Zn -1.1 -0.726", "Zn 1.1 0.726", "Zn 2.1 0.827", "Zn 4.3 0.843", "Zn 5.4 0.832", "Zn 7.5 0.835"]}, "bonds_and_charges": {"about": "An ion's neighbours are the counter-ions within 1.27 times the mean of its three shortest bonds.", "in_a_domain": {"Zn": {"ions_by_number_of_neighbours": {"4": 2}, "shortest_mean_longest_bond_Å": [2.301, 2.306, 2.317], "least_and_most_Bader_charge": [0.97, 0.97]}, "S": {"least_and_most_Bader_charge": [-0.97, -0.97]}}, "within_2.9_Å_of_the_wall": {"Zn": {"ions_by_number_of_neighbours": {"4": 4}, "shortest_mean_longest_bond_Å": [2.278, 2.3, 2.34], "least_and_most_Bader_charge": [0.97, 0.97]}, "S": {"least_and_most_Bader_charge": [-0.98, -0.96]}}, "the_same_at_the_top_of_the_step": {"Zn": {"ions_by_number_of_neighbours": {"3": 1, "4": 2}, "shortest_mean_longest_bond_Å": [2.237, 2.281, 2.387], "least_and_most_Bader_charge": [0.97, 0.98]}, "S": {"least_and_most_Bader_charge": [-1.02, -0.96]}}}, "step": {"wall's_area_in_the_cell_Å2": 23.4, "images'_energies_meV": [0, 109, 338, 430, 320, 429, 336, 108, 0], "share_of_the_step's_dipole_by_formal_charges": [0.0, 0.07, 0.19, 0.31, 0.5, 0.69, 0.81, 0.93, 1.0], "furthest_move": "Zn, by 1.10 Å", "order": "The cell's 2 moving rows go one after another.", "field_that_would_tilt_every_image_below_the_start_to_first_order_MV_per_cm": 28.0}}, "in_r²SCAN": {"lattice_Å": {"a": 3.731, "c": 6.322}, "tensile_stress_GPa": {"a": -3.4, "c": 0.0}, "change_of_polarisation_as_the_wall_passes_by_Berry_phases_µC_per_cm2": 134.4}, "in_PBEsol": {"lattice_Å": {"a": 3.706, "c": 6.287}, "tensile_stress_GPa": {"a": -3.3, "c": 0.0}, "change_of_polarisation_as_the_wall_passes_by_Berry_phases_µC_per_cm2": 136.3}, "band_edges": {"about": "On the k-mesh, with the potentials lined up in the middles of the domains.", "r²SCAN+rVV10": {"gap_of_a_single_domain_eV": 2.773, "gap_of_the_cell_with_walls_eV": 2.822, "shifts_of_its_valence_and_conduction_edges_eV": [0.0, 0.05]}, "HSE06": {"gap_of_a_single_domain_eV": 3.359, "gap_of_the_cell_with_walls_eV": 3.416, "shifts_of_its_valence_and_conduction_edges_eV": [-0.01, 0.05]}}, "structure_in_r²SCAN+rVV10": {"about": "The atoms within 5.5 Å of the plane where the domains were joined, in Å.", "cell": [[6.304, 0.0, 0.0], [0.0, 3.715, 0.0], [0.0, 1.858, 29.107]], "atoms": ["Zn -0.586 1.858 -5.377", "S 3.399 1.858 -5.405", "Zn 2.559 0.000 -4.339", "S 0.245 0.000 -4.303", "Zn -0.580 0.000 -2.144", "S 3.416 0.000 -2.197", "Zn 2.570 1.858 -1.186", "S 0.231 1.858 -1.099", "Zn 0.545 1.858 1.200", "S 2.884 1.858 1.114", "Zn 3.695 3.716 2.160", "S -0.301 3.716 2.211", "Zn 0.556 3.716 4.352", "S 2.870 3.716 4.319", "Zn 3.700 1.858 5.395", "S -0.285 1.858 5.417"]}, "run_times": ["r²SCAN+rVV10 relaxation of the unit cell in our DFT code, with starts or steps proposed by the learned potential PET-MAD, and its Berry phases, 2 runs (4 atoms): 22 to 34 s each on 8 vCPUs (AMD EPYC).", "r²SCAN+rVV10 relaxations and elastic bands of a clean wall in our DFT code, with starts or steps proposed by the learned potential PET-MAD (36 atoms): 238 s on 16 vCPUs (AMD EPYC).", "r²SCAN+rVV10 single points in our DFT code, with a search for lower electronic states (36 atoms): 15 s on 16 vCPUs (AMD EPYC).", "LDA relaxation of the unit cell in our DFT code, with starts or steps proposed by the learned potential PET-MAD, and its Berry phases, 2 runs (4 atoms): 22 to 37 s each on 8 vCPUs (AMD EPYC).", "LDA single points in our DFT code, with a search for lower electronic states (36 atoms): 9 s on 16 vCPUs (AMD EPYC).", "HSE06 relaxation of the unit cell in our DFT code, with starts or steps proposed by the learned potential PET-MAD, 2 runs (4 atoms): 25 to 37 s each on 8 vCPUs (AMD EPYC).", "HSE06 single points in our DFT code, with a search for lower electronic states (36 atoms): 13 s on one H200.", "r²SCAN relaxation of the unit cell in our DFT code, with starts or steps proposed by the learned potential PET-MAD, and its Berry phases, 2 runs (4 atoms): 24 s each on 8 vCPUs (AMD EPYC).", "r²SCAN relaxations and elastic bands of a clean wall in our DFT code, with starts or steps proposed by the learned potential PET-MAD (36 atoms): 262 s on 16 vCPUs (AMD EPYC).", "r²SCAN single points in our DFT code, with a search for lower electronic states (36 atoms): 13 s on 16 vCPUs (AMD EPYC).", "PBEsol relaxation of the unit cell in our DFT code, with starts or steps proposed by the learned potential PET-MAD, and its Berry phases, 2 runs (4 atoms): 18 to 19 s each on 8 vCPUs (AMD EPYC).", "PBEsol relaxations and elastic bands of a clean wall in our DFT code, with starts or steps proposed by the learned potential PET-MAD (36 atoms): 179 s on 16 vCPUs (AMD EPYC).", "PBEsol single points in our DFT code, with a search for lower electronic states (36 atoms): 12 s on 16 vCPUs (AMD EPYC)."]}